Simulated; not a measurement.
{"subject": "Segregation of Si in place of Sc to the coincidence interface of Al3Sc(111) with N-terminated WC-type TaN(0001)", "series": ["Guests in place of Sc at the coincidence interface of Al3Sc(111) with N-terminated WC-type TaN(0001), in which the guest changes", "Si in place of Sc at the interfaces of Al3Sc (L12), in which the other material or the faces that meet changes"], "method": "Plane-wave PAW r²SCAN, at a cutoff of 510 eV, with no spin–orbit coupling, zero-point energy or entropy. The periodic cell has 156 sites and one guest for every 0.87 nm² of the interface, 10.0 Å from its images. Its size is fixed, and its second interface, whose atoms are held, is 13.1 Å away across the Al3Sc. The learned potential PET-MAD proposed forms at the interface from 20 starts. r²SCAN relaxed 2 of those forms, mostly the likeliest to be lowest. The perfect crystal, in a cell of 108 sites, was searched likewise. Throughout, the perfect crystal included, the guest replaces one Sc atom. It may prefer another sort of site, which isn't compared here. A guest beside a vacancy wasn't tried, and a large one may lie lower there. Nor was it tried on the sites of the TaN or inside that, where it may lie lower. Relaxations ran to 0.015 eV/Å, looser than the program's default, on 4 k-points with a Gaussian smearing of 0.25 eV. Each energy is a single point on 28 k-points, at a smearing of 0.15 eV, with a search for lower electronic states, extrapolated to no smearing. In those the program solves a few k-points and interpolates to the rest, which isn't its default, and the search's trials take a coarser mesh. The other cells' meshes are about as dense. The other methods are such single points on r²SCAN's lowest structures, scaled to their own volume of Al3Sc: PBEsol (480 eV, lengths × 0.9961) and RPBE (480 eV, lengths × 1.0128). Neighbours are an element's atoms up to 1.25 times as far as its nearest. A segregation energy is a form's energy less that of the guest's lowest form in the perfect crystal, so a negative one means that the interface binds it. Whether the guest would dissolve or precipitate isn't tested.", "known_errors": "In our tests on 6 cases at interfaces, twice the area moved the lowest segregation energy by 0.04 eV on average (8% of the mean size, and at most 0.11 eV), and the change in the work of separation by 0.07 eV on average (8% of the mean size, and at most 0.18 eV). Harder searches on other potentials found a form over 0.05 eV lower, in the bulk or at the interface, in none of 20 random cases, and on the faces in 4 of 20. None of those tests had a compound wire or SiO2. ", "lab_check": "Too few measurements could be compared to pass or fail our segregation energies at interfaces. Against the only one, a loosely measured enthalpy at Al's interface with Al₂O₃, r²SCAN bound the guest too weakly, by 57% of the measured size.", "clean_interface": {"method": "r²SCAN", "surface_cells_of_wire_and_partner": [1, 4], "angle_between_their_shortest_lattice_vectors_deg": 0.0, "wire_strain_percent": 0, "partner_principal_strains_percent": [-1.6, -1.6], "wire_thickness_A": 13.1, "partner_thickness_A": 9.9, "wire_atoms_in_a_full_layer": 12, "wire_atoms_added_at_the_interface": 0, "wires_outer_layers": [{"atoms": 12, "spacing_from_the_partners_first_layer_A": 1.2}], "pairs_across_the_interface": {"Al-N": {"shortest_A": 2.01, "within_2.3_A": {"pairs_per_nm2": 31.1, "mean_A": 2.02}}, "Al-Ta": {"shortest_A": 3.06, "within_3.49_A": {"pairs_per_nm2": 31.1, "mean_A": 3.08}}, "Sc-N": {"shortest_A": 2.17, "within_2.89_A": {"pairs_per_nm2": 10.4, "mean_A": 2.17}}, "Sc-Ta": {"shortest_A": 3.2, "within_4.08_A": {"pairs_per_nm2": 10.4, "mean_A": 3.2}}}, "work_of_separation_J_m2": 5.52, "work_of_parting_one_layer_within_the_wire_J_m2": 2.63, "found_by": "learned potentials' searches over translations and the number of the wire's formula units, with the lowest forms relaxed in r²SCAN. The orientation and termination were chosen, and the interface was kept sharp."}, "in_the_perfect_crystal": [{"form": "in place of Sc", "r²SCAN": {"site_without_the_guest": {"neighbours": "12 Al at a mean 2.89 Å", "Voronoi_volume_A3": 17.1}, "guest_to_neighbours_A": {"Al": [2.81, 2.81, 2.82, 2.82, 2.82, 2.82, 2.82, 2.83, 2.83, 2.83, 2.83, 2.83]}, "guest_Voronoi_volume_A3": 15.9, "largest_move_of_the_host_A": 0.07, "guest_Bader_charge_e": -1.07}}], "at_the_interface": [{"form": "in place of Sc, 3.0 Å from the plane (the roomiest site)", "such_places_per_nm2": 3.46, "r²SCAN": {"site_without_the_guest": {"neighbours": "12 Al at a mean 2.90 Å and 6 N at a mean 4.41 Å", "Voronoi_volume_A3": 17.2}, "guest_off_that_site_A": 0.47, "guest_to_neighbours_A": {"Al": [2.59, 2.59, 2.59, 2.83, 2.83, 2.83, 2.84, 2.84, 2.84, 3.2, 3.2, 3.21], "N": [3.52, 3.52, 3.52]}, "guest_Voronoi_volume_A3": 16.2, "largest_move_of_the_host_A": 0.09, "guest_Bader_charge_e": -1.7, "segregation_energy_eV": -0.73}}, {"form": "in place of Sc, 0.7 Å from the plane (the tightest site)", "such_places_per_nm2": 3.46, "r²SCAN": {"site_without_the_guest": {"neighbours": "3 N at a mean 2.17 Å and 9 Al at a mean 2.86 Å", "Voronoi_volume_A3": 13.4}, "guest_off_that_site_A": 0.57, "guest_to_neighbours_A": {"Al": [2.45, 2.45, 2.45, 2.88, 2.88, 2.9, 2.9, 2.91, 2.91], "N": [2.61, 2.61, 2.63]}, "guest_Voronoi_volume_A3": 14.0, "largest_move_of_the_host_A": 0.1, "guest_Bader_charge_e": -2.08, "segregation_energy_eV": 0.02}}], "lowest_form": {"segregation_energy_eV": {"r²SCAN": -0.73, "PBEsol": -0.65, "RPBE": -0.61}, "agreement": "The methods agree on the sign. In r²SCAN, PBEsol and RPBE the interface binds the guest. They span 0.12 eV, or 16% of the largest."}, "cohesion": {"method": "The cell is parted between its two materials by 13 Å of vacuum, with a dipole correction, and relaxed. The change in the work of separation is the guest's energy on the faces less that in its lowest form at the interface (Rice and Wang's measure), so a positive one strengthens it and a negative one embrittles it. This is ideal brittle parting, with no plasticity, and it matters only as far as the guest gathers there. r²SCAN relaxed 6 of the potential's forms on the faces. The two materials stay joined at the cell's second interface.", "lab_check": "This sort missed its lab check, of the sign of a guest's effect on adhesion. With the guest in the lowest form that counted on either face, r²SCAN (in some cases r²SCAN+rVV10) had the right sign in 12 of 13 cases where it lowers a measured adhesion, and in 6 of 11 where it raises one (3 of 11 before we found values on oxides' faces unsound, and stopped counting them). With the guest kept on the wire's face those were 9 of 13 and 9 of 11. Most of the measurements are loose, and a bare face can be far more reactive than a real one.", "doubts": ["Some of these results are doubtful; see the notes after them."], "with_the_guest_on_the_face_of_the_wire": {"form": "in place of Sc, in the outermost plane of the face of Al3Sc", "r²SCAN": {"site_without_the_guest": {"neighbours": "9 Al at a mean 2.88 Å"}, "guest_off_that_site_A": 0.63, "guest_to_neighbours_A": {"Al": [2.52, 2.54, 2.69, 2.71, 2.86, 2.94]}, "largest_move_of_the_host_A": 0.2, "guest_Bader_charge_e": -1.8, "change_in_work_function_eV": -0.09}}, "with_the_guest_on_the_face_of_the_other_material": "No form there counted, so there's no value, though that parting may be the easier one.", "notes_on_the_results": {"doubts": ["The clean Al3Sc parts more easily within itself, so this isn't where the joint would break, and its own atoms may also gain by staying on the other face.", "So its faces are metastable, and the value of a guest that disturbs them is unsure by up to about 1.4 eV."]}}, "structure": {"about": "The lowest form at the interface, relaxed in r²SCAN, in Å, from the guest outwards. The interface is normal to z.", "cell": [[8.669, 5.005, 0.0], [-8.669, 5.005, 0.0], [-2.89, 1.668, 22.965]], "atoms": "Si 0.00 0.00 0.00; Al 1.44 0.83 1.98; Al -0.01 -1.67 1.98; Al -1.45 0.83 1.98; Al 1.41 2.41 -0.46; Al 2.80 0.02 -0.45; Al -1.42 2.41 -0.45; Al 1.38 -2.44 -0.46; Al -2.81 0.02 -0.45; Al -1.39 -2.44 -0.45; Al 1.38 -0.81 -2.77; Al 0.00 1.60 -2.77; Al -1.39 -0.81 -2.77; N 1.41 -0.82 3.12; N 0.00 1.63 3.12; N -1.41 -0.82 3.12; Sc -0.01 3.35 1.80; Sc 2.90 -1.68 1.80; Sc -2.91 -1.68 1.80; Sc 2.92 1.68 -2.81; Sc -2.93 1.68 -2.81; Sc 0.00 -3.38 -2.81; N 2.90 1.67 3.06; N -2.90 1.67 3.06; N 0.00 -3.35 3.06; Ta -0.01 0.00 4.55; Al 4.37 0.80 1.94; Al -2.89 3.39 1.94; Al -4.38 0.80 1.94; Al 4.32 2.49 -0.45; Al 0.00 -4.99 -0.44; Al 4.35 -2.51 -0.45; Al 1.45 4.15 -2.84; Al 4.32 -0.83 -2.84; Al 2.87 -3.34 -2.84; Al -4.33 -0.83 -2.84; Al -2.88 -3.34 -2.84; Ta 1.44 2.50 4.53; Ta 2.88 -0.01 4.53; Ta -1.45 2.50 4.53; Ta 1.44 -2.50 4.53; Ta -2.89 -0.01 4.53; Ta -1.45 -2.50 4.53; N 4.36 -0.82 3.14; N -1.48 4.19 3.14; Al 1.44 0.83 -5.19; N -4.37 -0.82 3.14; Al -1.44 0.83 -5.19; Al 0.00 -1.67 -5.19; Sc 5.78 0.00 -0.48; Sc -5.78 0.00 -0.48; Sc 0.00 3.33 -5.20; Sc 2.89 -1.68 -5.20; Sc -2.90 -1.68 -5.20; N -0.01 1.67 5.99; N 1.44 -0.84 5.99; N -1.45 -0.84 5.99; Al -5.79 -1.62 1.94; Ta -0.01 5.00 4.53; Ta 4.33 2.50 4.53; Ta -4.34 2.50 4.53; N 5.78 1.63 3.14; N -5.79 1.63 3.14; Al 4.34 0.82 -5.20; Al 1.45 -4.18 -5.20; Al -4.35 0.82 -5.20; N 2.88 1.66 5.98; N -2.90 1.66 5.98; N -0.01 -3.34 5.98; Ta 5.77 0.00 4.56; Ta -5.78 0.00 4.55; N 1.43 4.16 5.99; N 4.32 -0.84 5.99; N -1.45 4.16 5.99; Ta -0.01 0.00 7.44; N -4.33 -0.84 5.99; Al 7.17 0.81 1.94; Al -7.18 0.81 1.94; Sc -0.01 -0.01 -7.64; Al 7.21 -0.85 -2.84; N -7.20 -0.82 3.14; Al 5.78 -1.66 -5.20; Al -5.78 -1.66 -5.20; Ta 1.44 2.50 7.44; Ta 2.88 0.00 7.44; Ta -1.45 2.50 7.44; Ta 1.44 -2.51 7.44; Ta -2.90 0.00 7.44; Ta -1.45 -2.51 7.44; Al -1.43 2.51 -7.53; Al 1.42 2.51 -7.54; Al 1.46 -2.50 -7.53; Al 2.88 -0.03 -7.54; Al -2.89 -0.03 -7.54; Al -1.47 -2.49 -7.54; N 5.77 1.67 5.99; N -5.79 1.67 5.99; Al 7.21 0.83 -5.21; Ta 4.33 2.50 7.44; Ta -0.01 5.00 7.44; Ta -4.34 2.50 7.44; Al 4.30 -2.49 -7.54; Al -4.32 -2.49 -7.54; N -0.01 1.67 8.88; N 1.44 -0.84 8.88; N -1.45 -0.84 8.88; Ta 5.77 0.00 7.44; Ta -5.78 0.00 7.44; N 2.88 1.66 8.88; N -2.90 1.66 8.88; N -0.01 -3.34 8.88; Sc 5.77 -0.01 -7.65; Sc -5.79 -0.01 -7.65; N 1.44 4.17 8.88; N 4.33 -0.84 8.88; N -1.45 4.16 8.88; N -4.34 -0.84 8.88; Al -0.01 1.63 -10.06; Al 1.41 -0.82 -10.06; Al -1.42 -0.82 -10.06; Ta -0.01 0.00 10.33; Sc 2.88 1.66 -9.82; Sc -2.90 1.66 -9.82; Sc -0.01 -3.34 -9.82; N 5.77 1.67 8.88; Ta 1.43 2.50 10.34; Ta 2.88 -0.01 10.34; N -5.78 1.67 8.88; Ta -1.45 2.50 10.34; Ta 1.44 -2.50 10.34; Ta -2.90 -0.01 10.34; Ta -1.46 -2.50 10.34; Al 4.36 -0.82 -10.06; Al 2.88 -3.37 -10.06; Al -4.37 -0.82 -10.06; N -0.01 0.00 -11.26; Ta -0.01 4.99 10.34; Ta 4.33 2.50 10.34; Al 8.66 -0.03 -7.54; Ta -4.35 2.50 10.34; N 1.40 2.52 -11.19; N 2.88 -0.06 -11.19; N -1.41 2.52 -11.19; N 1.48 -2.48 -11.19; N -2.90 -0.06 -11.19; N -1.49 -2.48 -11.19; Al 5.77 1.63 -10.06; Ta 5.77 0.00 10.33; Ta -5.79 0.00 10.33; N 4.29 -2.48 -11.19; N -4.30 -2.48 -11.19; Al 7.19 -0.82 -10.06; Al -7.20 -0.82 -10.06; N 5.77 0.00 -11.26; N -5.78 0.00 -11.26; N 8.66 -0.06 -11.19"}, "run_times": ["relaxations with the learned potential PET-MAD, which propose the guest's sites, 3 runs (108 to 156 atoms): 98 to 155 s each on 16 vCPUs (AMD EPYC, Intel Xeon).", "r²SCAN relaxation, 14 runs (108 to 156 atoms): 79 to 2,313 s each on 8 vCPUs (AMD EPYC, Intel Xeon).", "r²SCAN single point, with a search for lower electronic states, in the DFT code, 2 runs (108 atoms): 355 to 423 s each on 8 vCPUs (AMD EPYC, Intel Xeon).", "PBEsol stresses of the perfect crystal, for its lattice, in the DFT code (4 atoms): 5 s on 16 vCPUs (AMD EPYC).", "PBEsol single point, with a search for lower electronic states, in the DFT code, 2 runs (108 atoms): 137 to 353 s each on 8 vCPUs (AMD EPYC, Intel Xeon).", "RPBE stresses of the perfect crystal, for its lattice, in the DFT code (4 atoms): 5 s on 16 vCPUs (AMD EPYC).", "RPBE single point, with a search for lower electronic states, in the DFT code, 2 runs (108 atoms): 110 to 166 s each on 8 vCPUs (AMD EPYC).", "r²SCAN single point, with a search for lower electronic states, in the DFT code, 3 runs (156 atoms): 756 to 1,928 s each on 16 vCPUs (AMD EPYC, Intel Xeon).", "PBEsol single point, with a search for lower electronic states, in the DFT code (156 atoms): 358 s on 16 vCPUs (Intel Xeon).", "PBEsol single point, with a search for lower electronic states, in the DFT code, 2 runs (156 atoms): 28 to 46 s each on one H200.", "RPBE single point, with a search for lower electronic states, in the DFT code (156 atoms): 424 s on 16 vCPUs (Intel Xeon).", "RPBE single point, with a search for lower electronic states, in the DFT code, 2 runs (156 atoms): 23 to 92 s each on one H200.", "r²SCAN single point, with a search for lower electronic states, in the DFT code (156 atoms): 187 s on one H200.", "r²SCAN single point, with a search for lower electronic states, in the DFT code, 3 runs (156 atoms): 210 to 257 s each on one H100.", "PBEsol single point, with a search for lower electronic states, in the DFT code, 2 runs (156 atoms): 47 to 72 s each on one H100.", "RPBE single point, with a search for lower electronic states, in the DFT code, 2 runs (156 atoms): 111 to 159 s each on one H100."]}